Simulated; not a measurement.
{"guest": "Cu", "face": "TaSi₂(10-12)", "about": "Cu in place of Si, from the face inwards. That bears on whether it gathers at the face of a growing film of TaSi2, or is buried in it. The face was cut from the crystal with a = 4.80, c = 6.59 Å, with Si outermost.", "method": "Plane-wave PAW DFT in VASP 6.6.1, with its usual datasets at 450 eV. rev-vdW-DF2 made the structures, from the proposals of the learned potential PET-MAD. RPBE, BEEF-vdW and r²SCAN+rVV10 are single points on those, with all lengths scaled to each one's own lattice. The face is an ideal one, in a small cell with no other defect, and energies are electronic unless they say otherwise. The slab is Ta24Si52, 10.2 Å thick with its lowest 24 atoms held, in a cell of 1.02 nm² by 23.9 Å. Its k-mesh is 2×2 shifted for structures and 4×3 shifted for energies, which are extrapolated from a Gaussian smearing of 0.2 eV, and have a dipole correction. The slab's runs have no spin, and each state was tested for a magnet from one start in rev-vdW-DF2. As the clean slab relaxed, an atom moved by 0.37 Å from the ideal cut. Against rev-vdW-DF2's, lengths are +0.6% in RPBE, +0.0% in BEEF-vdW, -0.5% in r²SCAN+rVV10. The guest is counted from solid Cu, and the atom that it replaces from solid Si, which needn't be in equilibrium with this compound.", "search": "One Si atom was replaced in each of 4 of its planes. At each site, PET-MAD relaxed 32 starts up to 1.5 Å off the site, and DFT the lowest one or two that stayed within 2.4 Å of it and left the other atoms on theirs. Any structure in which whole planes of the film had slid was set aside, even if lower, since these values are for the unfaulted film. The guest may be lower between the atoms, on top of the face, or where a neighbour has filled the site, none of which is sought here, and nor is any barrier.", "known_errors": ["Our check against measurements, mostly quoted ones, had only lone atoms in pure metals, with no halogen and only two on a lattice site. It added the interstitials' zero-point energies. For the deepest H's energy against the enthalpy of solution in the bulk, in 14 cases (H), rev-vdW-DF2 was off by a mean 0.11 eV (24% of their mean size), and by 21% in the changes between them, which met our mark. The first figure is 42% in RPBE, 52% in BEEF-vdW and 23% in r²SCAN+rVV10. For the face's state against the deepest, beside the enthalpy of segregation, in 15 cases (C, S, Si and H), rev-vdW-DF2 was off by a mean 0.29 eV (23% of their mean size), and by 56% in the changes between them, which missed our mark. The first figure is 25% in RPBE, 25% in BEEF-vdW and 30% in r²SCAN+rVV10. Those on a lattice site were off by 0.70 eV (50%) and 0.75 eV (79%), against measurements that we had marked beforehand as weak.", "In random samples, the differences between a case's states and tops moved by a mean 0.01 eV (1% of their mean size) and at most 0.10 eV, in 174 cases, with two more k-points each way in rev-vdW-DF2. Lone atoms' formation energies then moved by a mean 0.01 eV (1% of their mean size) and at most 0.14 eV, in 171 cases. The Bader charges' grid wasn't tested.", "Our DFT code, a second code with its own datasets, differed on the energies between states and tops by a mean 0.02 eV (1% of their mean size) and at most 0.14 eV, in 122 cases, and in r²SCAN+rVV10 by a mean 0.02 eV (1% of their mean size) and at most 0.15 eV, in 122 cases. It didn't repeat the formation energies.", "On lattice sites, a larger slab moved those differences in rev-vdW-DF2 by a mean 0.11 eV (13% of their mean size) and at most 0.53 eV, in 18 cases, and the formation energies by a mean 0.09 eV (5% of their mean size) and at most 0.59 eV, in 20 cases.", "Between the atoms, a larger slab moved those differences in rev-vdW-DF2 by a mean 0.08 eV (4% of their mean size) and at most 0.37 eV, in 9 cases, and the formation energies by a mean 0.05 eV (4% of their mean size) and at most 0.20 eV, in 9 cases.", "With three times the starts, on the same potential, 1 of 119 states and 1 of 15 tops were new or over 0.05 eV lower."], "sites": [{"site_under_the_outermost_atoms_Å": 0.0, "the_guest_lies": "in the site", "formation_energy_eV": {"rev-vdW-DF2": 1.68, "RPBE": 1.58, "BEEF-vdW": 1.58, "r²SCAN+rVV10": 1.93, "range": "0.35 eV, 21% of their mean size", "signs": "agree"}, "energy_over_that_at_4.2_Å_eV": {"rev-vdW-DF2": 0.4, "RPBE": 0.32, "BEEF-vdW": 0.25, "r²SCAN+rVV10": 0.57, "range": "0.32 eV, 83% of their mean size", "signs": "agree"}, "in_rev-vdW-DF2": {"move_off_the_site_Å": 0.13, "height_over_the_clean_face's_outermost_atoms_Å": 0.03, "nearest_neighbours_Å": {"Si": [2.51, 2.56], "Ta": [2.64, 2.68, 2.84]}, "bader_charge_e": -0.32, "largest_move_of_a_film_atom_Å": 0.06, "it_and_its_neighbours_Å": "Cu 0.00 0.00 0.03; Si -0.10 2.08 -1.37; Si -1.31 -1.01 -1.93; Ta 1.11 -2.04 -1.21; Ta 2.36 0.96 -0.79; Ta -2.53 0.96 -0.82"}}, {"site_under_the_outermost_atoms_Å": 0.4, "the_guest_lies": "in the site", "formation_energy_eV": {"rev-vdW-DF2": 1.22, "RPBE": 1.1, "BEEF-vdW": 1.12, "r²SCAN+rVV10": 1.38, "range": "0.28 eV, 23% of their mean size", "signs": "agree"}, "energy_over_that_at_4.2_Å_eV": {"rev-vdW-DF2": -0.06, "RPBE": -0.15, "BEEF-vdW": -0.22, "r²SCAN+rVV10": 0.02, "range": "0.24 eV, 213% of their mean size", "signs": "too near zero to tell"}, "in_rev-vdW-DF2": {"move_off_the_site_Å": 0.14, "height_over_the_clean_face's_outermost_atoms_Å": -0.33, "nearest_neighbours_Å": {"Si": [2.49, 2.53], "Ta": [2.67, 2.73, 2.89]}, "bader_charge_e": -0.29, "largest_move_of_a_film_atom_Å": 0.07, "it_and_its_neighbours_Å": "Cu 0.00 0.00 -0.33; Si 1.23 -0.93 -2.28; Si 0.08 1.99 -1.90; Ta -1.20 -2.02 -1.61; Ta -2.36 1.04 -1.24; Ta 2.53 1.05 -1.26"}}, {"site_under_the_outermost_atoms_Å": 1.9, "the_guest_lies": "in the site", "formation_energy_eV": {"rev-vdW-DF2": 1.4, "RPBE": 1.39, "BEEF-vdW": 1.46, "r²SCAN+rVV10": 1.48, "range": "0.09 eV, 6% of their mean size", "signs": "agree"}, "energy_over_that_at_4.2_Å_eV": {"rev-vdW-DF2": 0.12, "RPBE": 0.13, "BEEF-vdW": 0.13, "r²SCAN+rVV10": 0.11, "range": "0.02 eV, 16% of their mean size", "signs": "agree"}, "in_rev-vdW-DF2": {"move_off_the_site_Å": 0.16, "height_over_the_clean_face's_outermost_atoms_Å": -2.03, "nearest_neighbours_Å": {"Si": [2.43, 2.47, 2.5, 2.69, 2.71], "Ta": [2.63, 2.66, 2.78, 2.79, 2.82]}, "bader_charge_e": -0.41, "largest_move_of_a_film_atom_Å": 0.26, "it_and_its_neighbours_Å": "Cu 0.00 0.00 -2.03; Si 0.04 -1.91 -0.52; Si 1.11 0.93 -0.04; Si -1.11 -1.88 -3.26; Ta -1.22 1.92 -0.71; Ta 1.25 -0.88 -4.21; Si 2.30 1.10 -2.88; Si -2.32 1.10 -2.89; Ta -2.44 -1.05 -1.21; Ta 2.45 -1.06 -1.21; Ta 0.02 2.23 -3.75"}}, {"site_under_the_outermost_atoms_Å": 4.2, "the_guest_lies": "in the site", "formation_energy_eV": {"rev-vdW-DF2": 1.28, "RPBE": 1.26, "BEEF-vdW": 1.33, "r²SCAN+rVV10": 1.36, "range": "0.10 eV, 8% of their mean size", "signs": "agree"}, "in_rev-vdW-DF2": {"move_off_the_site_Å": 0.07, "height_over_the_clean_face's_outermost_atoms_Å": -4.1, "nearest_neighbours_Å": {"Si": [2.47, 2.54, 2.6, 2.62, 2.71], "Ta": [2.67, 2.71, 2.8, 2.82, 2.85]}, "bader_charge_e": -0.33, "largest_move_of_a_film_atom_Å": 0.16, "it_and_its_neighbours_Å": "Cu 0.00 0.00 -4.10; Si 0.05 2.34 -3.29; Si 1.15 -1.81 -5.46; Si 2.25 1.00 -4.96; Si -0.05 -2.10 -2.53; Ta -0.04 0.28 -1.45; Si -2.37 1.01 -4.95; Ta -1.23 -0.86 -6.36; Ta 2.43 -1.13 -3.29; Ta -0.01 2.17 -5.90; Ta -2.48 -1.14 -3.27"}}], "doubts": ["Some of these results are doubtful; see the notes after them."], "notes_on_the_results": {"doubts": ["The state at 0.0 Å isn't the lowest that was found. A structure with one of the film's atoms moved by over 1.5 Å lies 0.54 eV lower, in rev-vdW-DF2 on the structures' mesh, and such structures weren't sought for themselves."]}, "run_times": ["rev-vdW-DF2 single points on a crystal at several volumes in VASP, 3 runs (1 to 9 atoms): 395 to 716 s each on 16 vCPUs (AMD EPYC).", "RPBE single points on a crystal at several volumes in VASP, 3 runs (1 to 9 atoms): 23 to 119 s each on 16 vCPUs (AMD EPYC).", "BEEF-vdW single points on a crystal at several volumes in VASP, 3 runs (1 to 9 atoms): 333 to 758 s each on 16 vCPUs (AMD EPYC).", "r²SCAN+rVV10 single points on a crystal at several volumes in VASP, 3 runs (1 to 9 atoms): 81 to 454 s each on 16 vCPUs (AMD EPYC).", "a search with the learned potential PET-MAD, 5 runs (76 atoms): 62 to 151 s each on 16 vCPUs (AMD EPYC).", "rev-vdW-DF2 relaxation of a slab in VASP, with the learned potential PET-MAD choosing the steps, 8 runs (76 atoms): 544 to 1,267 s each on 16 vCPUs (AMD EPYC, Intel Xeon).", "rev-vdW-DF2 single point on a slab in VASP, with Bader's charges by critic2, 5 runs (76 atoms): 480 to 721 s each on 16 vCPUs (AMD EPYC).", "RPBE, BEEF-vdW and r²SCAN+rVV10 single points on a slab in VASP, 5 runs (76 atoms): 2,174 to 3,023 s each on 16 vCPUs (AMD EPYC, Intel Xeon).", "rev-vdW-DF2 test for spin in VASP, 5 runs (76 atoms): 762 to 969 s each on 16 vCPUs (AMD EPYC, Intel Xeon)."]}